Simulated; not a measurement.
{"formula": "FeNi2", "space_group": "Immm", "property": "orbital make-up of the electronic states", "method": {"name": "r²SCAN, with Löwdin's projections of the states", "program": "our DFT code", "known_error": "In our tests on 61 crystals, our DFT code and VASP agreed within 0.05 eV on a centre and 1 point on a share nine times in ten, but another choice of orbitals often changes a share by 10 to 60% of itself, and typically moves a centre by 0.1 eV, or by 0.3 for an early metal's d and 0.7 for a metal's p."}, "notes": ["Our DFT code projects the states on free atoms' orbitals, made orthogonal by Löwdin's method, and our own script averages over energy, so counts and shares are approximate.", "A shell's centre is the mean energy of the middle 80% of its filled states, over all its element's atoms, and its marks are the means around their 10% and 90% points. Its count includes its share of the bonds, so a formally empty shell has one too.", "Energies are from the Fermi level, and states are counted down to −12 eV. A shell may have gaps between its marks, so its centre is a mean and needn't be a level. Weight in a distant band can pull a mark far out, and the centre too.", "Densities of states are of both spins, and are converged to about 5%, except beside narrow peaks and in dips. Those at the Fermi level are averaged over about 0.1 eV, so beside a steep edge they take in its tail.", "The rest of the states lies in shells that aren't named, such as most elements' outer s, or in no orbital, as between the atoms. Most metals' empty p shells aren't projected on, so their neighbours' counts and shares take in part of that weight.", "The remaining notes are on the crystal's structure and ground state.", "r²SCAN puts the magnetic metals Cr, Fe and Co too low in energy beside many of their compounds, so one that has been made can seem unstable, most of all where that element is among its competing phases.", "r²SCAN can give a metal moments that are too large, or that the real one lacks, and can choose the wrong order."], "structure": {"cell": {"a": 2.524, "b": 3.425, "c": 7.596}, "sites": [["Fe", "2a", 0, 0, 0], ["Ni", "4i", 0, 0, 0.333]], "relaxed_in": "r²SCAN", "starting_structure": "a calculated one from the Alexandria database"}, "values": {"filled_shells": {"Fe 3d": {"electrons_per_atom": 6.6, "centre_eV": -3.24, "lower_mark_eV": -5.1, "upper_mark_eV": -1.0}, "Ni 3d": {"electrons_per_atom": 8.8, "centre_eV": -2.22, "lower_mark_eV": -4.2, "upper_mark_eV": -0.7}}, "states_at_the_fermi_level_per_eV_per_atom": 0.63, "mean_states_per_eV_per_atom_in_ranges_from_the_fermi_level": {"−1.5 to 0 eV": 1.58, "−0.3 to 0 eV": 0.8, "0 to 0.3 eV": 0.63, "0 to 1.5 eV": 0.78}, "shares_at_the_fermi_level_percent": {"Ni 3d": 60, "Fe 3d": 24, "the rest": 15}, "states_at_the_fermi_level_per_eV_per_atom_of_its_element": {"Fe 3d": 0.46, "Ni 3d": 0.57}}, "ground_state": {"method": "r²SCAN", "program": "our DFT code", "energy_above_hull_meV_per_atom": 37, "magnetic_order": "ferromagnetic"}, "notes_on_the_results": {"notes": ["Within 1.5 eV of the Fermi level the density of states, per eV and atom and averaged over about 0.1 eV, is highest (2.75) at −1.15 eV. Within 1.5 eV of the Fermi level it is lowest (0.60) at +0.75 eV.", "The remaining notes are on the crystal's structure and ground state.", "Another structure of this formula, one from Alexandria in space group I4_1/amd, lies 22 meV per atom below the crystal."]}, "run_times": {"this_property": ["Our DFT code, r²SCAN single point with density of states (3 atoms, 15×15×15 k-mesh, 27×27×27 k-mesh for the density of states, spin-polarised): 22 s on 16 vCPUs (AMD EPYC)."]}}